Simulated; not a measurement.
{"defect": "H in place of O", "place": "2.6 Å from the electrode's outer plane at interface 1", "stack": "amorphous SiO₂ between TaN(001) electrodes with 4.0 more O per nm²", "series": ["H in place of O, in a stack of amorphous SiO₂ between TaN(001) electrodes with 4.0 more O per nm², by its depth", "Impurities in place of O at interface 1, in a stack of amorphous SiO₂ between TaN(001) electrodes with 4.0 more O per nm², by the element", "H in place of O at the interface, for amorphous SiO₂ between electrodes, by the electrode"], "model": "The clean cell has 281 atoms and an area of 126 Å², with sides of 11.2 and 11.2 Å. It repeats the electrode and the oxide with no vacuum, so it's a shorted capacitor with two interfaces, whose outer planes of metal are 19.9 Å apart. The electrode is 5 atomic planes of stoichiometric rock-salt TaN(001). It has r²SCAN's lattice. The oxide has 5 O atoms beyond its formula for each interface. The learned potential PET-MAD melted the oxide and cooled it over 19 ps to its bulk's density, with springs that kept the electrode whole, the silica fully bonded and the layers from mixing. r²SCAN took the lowest of 3 such stacks, tried 28 local disturbances on it (none of the last round lowered it by over 0.06 eV), and relaxed its atoms and period. It is one model, and a real interface has many structures. A barrier comes from a straight line through the oxide's inner potentials, extended towards the metal, though in a glass they can bend. ", "method": "Plane-wave PAW DFT, with waves that fade out about a cutoff of 510 eV and end at 561, a shifted 2×2×1 k-mesh and 0.2 eV of Gaussian smearing, extrapolated to none. The meta-GGA r²SCAN relaxed all the atoms. The screened hybrid HSE06, the meta-GGA LAK and the GGA PBEsol are single points on its structures. Each functional's last run had a search for lower electronic states, and a free spin unless a note says otherwise. A hybrid gives the oxide the widest gap of these, and is the least suited to the metal. The learned potential PET-MAD relaxed 13 starts at this site. r²SCAN relaxed 2 of the resulting forms. Before r²SCAN's lowest form was chosen, another learned potential relaxed 64 distortions of the best so far, and r²SCAN relaxed 1 of the new forms that it gave. The lattice is the clean stack's. Every formation energy includes r²SCAN's step to a 4×4×1 mesh, which is −0.00 eV. The oxide's band edges are its bulk's in the same functional, lined up by the potential at its inner atoms. A glass's lie in the tails of its bands. The cell is neutral, so any charge on the defect comes from the electrodes, whose Fermi level sets it. Every value is for this cell's 8.0 × 10¹³ defects per cm², with no correction to a lone defect. Inside the oxide that density favours smaller charges, lowers a positive defect's levels and raises a negative one's. No value has vibrations or temperature.", "known_errors": "Against 10 measured barriers for electrons, in stacks with stoichiometric interfaces, HSE06 was 1.34 eV off on average (42% of their size), mostly too low. That failed our check, as it did no better between like cases than predicting no change. Against 8 measured barriers for electrons, in stacks with oxidised interfaces, HSE06 was 0.80 eV off on average (25% of their size), mostly too low. That failed our check, as it did no better between like cases than predicting no change. A defect's shift of the barrier had the measured sign in 9 of 9 cases in HSE06, as a median over sites, though 7 of those medians were under 0.1 eV. No formation energy or size of a shift was checked. Where this model's barriers differ from a real gate's, a defect inside the oxide can take another charge there, and its energy differs by about its charge times that. In r²SCAN, doubling the cell's area (at one k-point) lowered the formation energies of charged defects inside the oxide by 0.07 to 0.21 eV in HfO₂ (four cases, averaging 3.5% of their mean size) and by 0.4 to 0.5 eV in SiO₂ (three, 23%). It moved two in amorphous Al₂O₃ by −0.1 and +0.7 eV, the second of which had rebuilt the small cell's glass, and two at an interface by up to 0.06 eV. A harder search, from other random starts, agreed within 0.02 eV in 22 of 23 sampled cases, and lowered one O vacancy in a glass by 1.4 eV (23%). Both used only PET-MAD. Further starts from another learned potential lowered 5 of 50 cases by over 0.1 eV, by a median of 0.4 eV (19%) and up to 4.8, and the method says whether this case had those. No search annealed, so a lower form can still be missed, above all in a glass.", "conventions": "A formation energy exchanges atoms with H₂ molecules and O₂ molecules. Edges and peaks count from the Fermi level, and the near atoms' places from the defect, with z rising through the oxide from interface 1 to 2. The barrier runs from the Fermi level to the oxide's conduction edge. The bands' shift fades towards a far electrode because the two are shorted. The barrier's shift follows that of the bands back to the nearer interface, and a positive one raises the electrode's effective work function. A peak is one in the density of Kohn–Sham states on the oxide's atoms near the defect, between −5 and +2.8 eV, and isn't a charge transition level. An orbital of both spins that lay wholly on those atoms would count as two states.", "the_site_in_the_clean_stack_in_r²SCAN": [{"atom": "O275", "bonds_angstrom": ["Si 1.62", "Ta 1.97"], "bader_charge": -1.48}], "formation_energy_eV": {"HSE06": 4.59, "LAK": 4.92, "r²SCAN": 4.84, "PBEsol": 4.52}, "electron_barrier_of_the_clean_interface_eV": {"HSE06": 3.34, "LAK": 2.73, "r²SCAN": 3.01, "PBEsol": 2.63}, "shift_of_that_barrier_eV": {"HSE06": -0.23, "LAK": -0.23, "r²SCAN": -0.22, "PBEsol": -0.19}, "agreement_of_the_functionals": {"formation_energy": "the same sign in all, with a spread of 0.40 eV, or 8% of its mean size", "shift_of_the_barrier": "the same sign in all, with a spread of 0.04 eV, or 18% of its mean size"}, "relaxed_structure": {"r²SCAN": {"bonds_angstrom": {"H282": {"Si195": 1.49}}, "largest_move_of_a_host_atom_angstrom": {"within 5 Å": 0.39, "beyond": 0.19}, "near_atoms_angstrom": {"H282": [0.0, 0.0, 0.0], "Si195": [0.6, 0.18, 1.36], "O151": [-0.54, 0.43, 2.46], "O180": [1.8, 1.27, 1.32], "O236": [1.27, -1.16, 1.93], "Ta116": [-0.39, -0.22, -2.78], "O159": [1.63, 2.69, -0.77], "O192": [2.66, -1.86, -0.63], "N122": [1.88, 0.32, -2.78], "N106": [-0.67, 1.96, -2.69], "N112": [-2.46, -0.53, -2.3], "Si245": [2.72, 2.05, 0.24], "O256": [-1.32, 2.71, 1.67], "N111": [0.27, -2.27, -2.66], "Si203": [-1.72, 1.49, 2.67], "O240": [-1.68, -3.1, -0.52], "O272": [-3.17, 2.08, -0.1]}}}, "other_minima_without_the_electronic_search": {"r²SCAN": [{"eV_higher": 0.74, "bonded_to": "one Ta"}]}, "electrons": {"HSE06": {"oxide_edges_nearest_the_defect_in_the_clean_stack_eV": {"valence": -4.13, "conduction": 3.34}, "those_edges_as_the_layer_of_defects_shifts_them_eV": {"valence": -4.28, "conduction": 3.19}, "peaks_that_it_adds_in_that_gap": "none found", "bader_electrons_gained_by_the_electrode": 0.57, "bader_charges": {"H282": -0.7, "Si195": 3.21}, "their_changes_from_the_clean_stack": {"Si195": -0.12}, "spin_on_the_near_atoms_muB": 0.0, "shift_of_the_oxide's_bands_eV_by_distance_from_that_interface": {"4 Å": -0.15, "8 Å": -0.16, "10 Å": -0.13, "13 Å": -0.08, "16 Å": -0.05}}, "LAK": {"oxide_edges_nearest_the_defect_in_the_clean_stack_eV": {"valence": -3.5, "conduction": 2.72}, "those_edges_as_the_layer_of_defects_shifts_them_eV": {"valence": -3.63, "conduction": 2.59}, "peaks_that_it_adds_in_that_gap": "none found", "bader_electrons_gained_by_the_electrode": 0.59, "bader_charges": {"H282": -0.74, "Si195": 3.27}, "their_changes_from_the_clean_stack": {"Si195": -0.11}, "spin_on_the_near_atoms_muB": 0.0, "shift_of_the_oxide's_bands_eV_by_distance_from_that_interface": {"4 Å": -0.14, "8 Å": -0.16, "10 Å": -0.13, "13 Å": -0.08, "16 Å": -0.05}}, "r²SCAN": {"oxide_edges_nearest_the_defect_in_the_clean_stack_eV": {"valence": -3.36, "conduction": 3.01}, "those_edges_as_the_layer_of_defects_shifts_them_eV": {"valence": -3.49, "conduction": 2.87}, "peaks_that_it_adds_in_that_gap": "none found", "bader_electrons_gained_by_the_electrode": 0.56, "bader_charges": {"H282": -0.72, "Si195": 3.24}, "their_changes_from_the_clean_stack": {"Si195": -0.11}, "spin_on_the_near_atoms_muB": 0.0, "shift_of_the_oxide's_bands_eV_by_distance_from_that_interface": {"4 Å": -0.14, "8 Å": -0.16, "10 Å": -0.12, "13 Å": -0.08, "16 Å": -0.04}}, "PBEsol": {"oxide_edges_nearest_the_defect_in_the_clean_stack_eV": {"valence": -3.0, "conduction": 2.63}, "those_edges_as_the_layer_of_defects_shifts_them_eV": {"valence": -3.11, "conduction": 2.52}, "peaks_that_it_adds_in_that_gap": "none found", "bader_electrons_gained_by_the_electrode": 0.53, "bader_charges": {"H282": -0.66, "Si195": 3.12}, "their_changes_from_the_clean_stack": {"Si195": -0.14}, "spin_on_the_near_atoms_muB": 0.0, "shift_of_the_oxide's_bands_eV_by_distance_from_that_interface": {"4 Å": -0.11, "8 Å": -0.13, "10 Å": -0.1, "13 Å": -0.07, "16 Å": -0.04}}}, "run_times": ["search of the defect's forms with the learned potential PET-MAD (281 atoms): 326 s on 16 vCPUs (AMD EPYC).", "relaxation with r²SCAN, 4 runs (281 atoms): 135 to 1,238 s each on 16 vCPUs (AMD EPYC, Intel Xeon).", "single point with r²SCAN, 3 runs (281 atoms): 427 to 2,401 s each on 32 vCPUs (AMD EPYC, AMD EPYC 9755).", "relaxations with a learned potential, and not DFT (281 atoms): 14 s on one shared H100.", "single point with r²SCAN (281 atoms): 22 s on one H100.", "single point with HSE06 (281 atoms): 192 s on one H200.", "single point with HSE06 (281 atoms): 255 s on one H100.", "single point with LAK (281 atoms): 858 s on 32 vCPUs (AMD EPYC).", "single point with LAK (281 atoms): 69 s on one H100.", "single point with PBEsol (281 atoms): 390 s on 32 vCPUs (AMD EPYC).", "single point with PBEsol (281 atoms): 40 s on one H100."]}